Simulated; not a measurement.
{"formula": "Ca3PbF2", "space_group": "Cmcm", "property": "effective masses", "method": {"name": "r²SCAN without spin–orbit coupling or phonons, as the bare bands' conductivity masses, averaged over each edge's carriers at 300 K", "program": "The DFT code and BoltzTraP2 26.3.1", "known_error": "Without spin–orbit coupling, masses in compounds of Tl, Pb, Bi, Po or At can be far off, and in our tests on two lead chalcogenides were about four times the measured ones or more."}, "notes": ["A carrier's mass is the harmonic mean over directions.", "The distance to the next band is the least at one k-point, among the states within 0.1 eV of the edge.", "Spin–orbit coupling on its heavy atoms can change the masses markedly.", "Coordinates of k are in the reciprocal axes of the conventional cell.", "The remaining notes are on the crystal's structure and ground state.", "Without spin–orbit coupling, the gap in r²SCAN of a compound of Pb, Bi or Po can be far wider than the real one, as it is in PbTe and Bi₂Te₃.", "With spin–orbit coupling a gap in r²SCAN is usually too narrow, so it needn't be nearer the real one than the gap without."], "caution": "Some of these results are doubtful; see the notes after them.", "values": {"electron_mass_mₑ": 0.47, "electron_masses_by_direction_mₑ": {"along c": 0.22, "along a": 0.7, "along b": 2.4}, "electron_density_of_states_mass_mₑ": 0.95, "effective_density_of_conduction_states_at_300_K_per_cm3": 2.3e+19, "conduction_bottom_at": "Γ", "distance_to_the_next_conduction_band_eV": 0.0, "hole_mass_mₑ": 1.5, "hole_masses_by_direction_mₑ": {"along a": 0.65, "along c": 2.5, "along b": 11}, "hole_density_of_states_mass_mₑ": 3.9, "effective_density_of_valence_states_at_300_K_per_cm3": 1.9e+20, "valence_top_at": "Γ", "distance_to_the_next_valence_band_eV": 0.01}, "structure": {"cell": {"a": 9.006, "b": 11.647, "c": 5.293}, "sites": [["Ca", "4c", 0, 0.1107, 0.25], ["Ca", "8g", 0.2017, 0.387, 0.25], ["Pb", "4c", 0, 0.6945, 0.25], ["F", "8e", 0.1526, 0, 0]], "relaxed_in": "r²SCAN", "starting_structure": "a calculated one from the Alexandria database"}, "ground_state": {"method": "r²SCAN", "program": "dft", "energy_above_hull_meV_per_atom": 5, "magnetic_order": "none"}, "notes_on_the_results": {"notes": ["With spin–orbit coupling the conduction bottom is at the zone-boundary point k = (0, 1, 0), so the electrons' masses may differ from these."]}, "run_times": {"this_property": ["r²SCAN single point with band energies, 2 runs (12 atoms, 45 k-points): 10 s (bands at 1 k-point) and 29 s (bands at 42 k-points) on 4 vCPUs (Intel Xeon).", "r²SCAN single point with band energies, 5 runs (12 atoms, 45 k-points): from 6 s (bands at 252 k-points) to 20 s (bands at 320 k-points) on 16 vCPUs, summing to 58 s.", "BoltzTraP2, band interpolation and Boltzmann transport (12 atoms, 5 bands, 740 irreducible k-points): 28 s on 4 vCPUs (AMD EPYC).", "Together these used 20 vCPU-minutes."]}}